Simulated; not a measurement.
{"formula": "Na8CeSi6O18", "space_group": "R-3m", "property": "dielectric response", "method": {"name": "r²SCAN perturbation theory, at 0 K", "program": "dft", "known_error": "In our tests against measurements, in r²SCAN, electronic permittivities under 5, in transition metals' compounds, were typically 10% off (4 crystals)."}, "notes": ["The indices and the reflectance, at normal incidence, hold well below the gap and above the vibrations, and the polarisability is by Clausius and Mossotti's relation. A single permittivity is a mean over directions, and the single index and the reflectance follow from the mean electronic permittivity. The principal indices are listed lowest first, and the birefringence is their spread.", "Tensors have x along a and y in the plane of a and b, and a Born tensor is that of the atom at its site's listed position, with a row for each direction of the field. An element's sites are numbered in the structure's order.", "The listed frequencies are harmonic, at Γ and transverse, with each degenerate set given once, and a negative one is imaginary. Stability away from Γ wasn't calculated.", "The remaining notes are on the crystal's structure and ground state.", "The gap in r²SCAN is typically 20 to 30% too narrow, by our tests."], "structure": {"cell": {"a": 10.471, "c": 13.319}, "sites": [["Na", "6c", 0, 0, 0.2512], ["Na", "9d", 0.5, 0, 0.5], ["Na", "9e", 0.5, 0, 0], ["Ce", "3a", 0, 0, 0], ["Si", "18h", 0.1497, 0.8503, 0.5666], ["O", "18g", 0.2511, 0, 0.5], ["O", "18h", 0.0943, 0.9057, 0.1075], ["O", "18h", 0.1141, 0.8859, 0.675]], "relaxed_in": "r²SCAN", "starting_structure": "a measured one from the Crystallography Open Database"}, "values": {"static_permittivity": null, "electronic_permittivity": 2.69, "ionic_permittivity": null, "refractive_index": 1.64, "principal_refractive_indices": [1.623, 1.647, 1.647], "birefringence": 0.024, "reflectance_below_the_gap": 0.059, "electronic_polarisability_Å3_per_formula_unit": 36.2, "static_permittivity_tensor": null, "electronic_permittivity_tensor": [[2.71, 0, 0], [0, 2.71, 0], [0, 0, 2.63]], "born_charges_e": [{"site": "Na1", "mean": 1.06, "tensor": [[1.0, 0, 0], [0, 1.0, 0], [0, 0, 1.2]]}, {"site": "Na2", "mean": 1.07, "tensor": [[0.98, 0, 0], [0, 1.11, -0.17], [0, -0.14, 1.12]]}, {"site": "Na3", "mean": 1.14, "tensor": [[1.2, 0, 0], [0, 1.04, 0.03], [0, -0.09, 1.17]]}, {"site": "Ce", "mean": 4.67, "tensor": [[4.69, 0, 0], [0, 4.69, 0], [0, 0, 4.62]]}, {"site": "Si", "mean": 3.31, "tensor": [[3.5, -0.07, 0.12], [-0.07, 3.42, -0.07], [0.57, -0.33, 3.0]]}, {"site": "O1", "mean": -1.98, "tensor": [[-1.25, 0, 0], [0, -2.83, 1.11], [0, 1.06, -1.86]]}, {"site": "O2", "mean": -1.94, "tensor": [[-2.57, 0.8, -0.57], [0.8, -1.65, 0.33], [-0.78, 0.45, -1.6]]}, {"site": "O3", "mean": -1.62, "tensor": [[-1.56, 0.09, 0.25], [0.09, -1.45, -0.14], [0.16, -0.09, -1.85]]}], "infrared_active_frequencies_cm-1": [-35, 57, 92, 97, 115, 121, 135, 139, 142, 159, 161, 194, 210, 214, 224, 236, 250, 255, 343, 376, 386, 417, 427, 516, 520, 602, 884, 899, 1023, 1050, 1054, 1113], "permittivity_that_each_adds": null, "other_optical_frequencies_cm-1": [-54, -13, 42, 90, 114, 123, 139, 150, 169, 216, 226, 264, 265, 280, 285, 311, 312, 386, 414, 421, 430, 498, 535, 574, 680, 721, 868, 1000, 1006, 1042, 1067, 1088], "highest_polar_longitudinal_frequency_cm-1": 1182}, "ground_state": {"method": "r²SCAN", "program": "dft", "energy_above_hull_meV_per_atom": 12, "magnetic_order": "none"}, "notes_on_the_results": {"notes": ["The static permittivity is too unsure to count as a result. A vibration at Γ is imaginary, at 54i cm⁻¹, so in r²SCAN the crystal would distort, unless zero-point motion or heat holds it. The ions' response holds only at a minimum. Moving the atoms along the vibration at 54i cm⁻¹ would lower the space group to R-3. From the electrons and the real vibrations alone, the static permittivity would be 11.5 in the plane of a and b and 7.86 along c, with a mean of 10.3. That leaves out a polar vibration that came out imaginary or at zero, so a real crystal's value may be far higher for a field along that vibration's dipole.", "The lowest optical vibration's kinetic energy is 96% O, and the highest one's 76% O and 24% Si.", "By site, the lowest vibration's kinetic energy is 56% O1, 22% O3 and 19% O2.", "The structure's symmetry forbids piezoelectricity."]}, "run_times": {"this_property": ["r²SCAN DFPT Γ-point phonons, permittivity and Born charges with their ground state (33 atoms, 50 k-points, 72-point k-mesh for the field's response in a reduced basis): 21 min on 16 vCPUs (AMD EPYC)."]}}